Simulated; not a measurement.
{"title": "H₂O breaking the last Si–N back bond of (*NH)SiF(CH₃)₂, on α-cristobalite SiO₂(101) with 4.9 single silanols per nm²", "sort": "cleavage of the last back bond", "process": "chemical etching, by neutral molecules or atoms in a vacuum, with no ions, light or solvent", "equation": "(*NH)SiF(CH₃)₂ + H₂O(g) → *NH₂ + SiF(CH₃)₂(OH)(g)", "notation": "A star marks an atom that is bound to the rest of the solid, a dot a dangling bond, and (g) one molecule or atom in the gas.", "surface": "α-cristobalite SiO₂(101) with 4.9 single silanols per nm². In place of one OH, a further Si atom with CH₃, CH₃ and F was bound to the surface through NH.", "molecules": ["H₂O, water"], "series": [{"series": "A molecule breaks one of a surface atom's bonds (the proton's relay: none; the surface: α-cristobalite SiO₂(101) with 4.9 single silanols per nm²; the site: 1; the bond: to *NH (a back bond); the atom's end groups: F(CH₃)₂; the atom's bonds to the solid: 1; the added atom: Si through NH)", "what_changes": "the etchant", "here": "H₂O"}, {"series": "A molecule breaks one of a surface atom's bonds (the etchant: H₂O; the proton's relay: none; the surface: α-cristobalite SiO₂(101) with 4.9 single silanols per nm²; the site: 1; the bond: to *NH (a back bond); the atom's bonds to the solid: 1; the added atom: Si through NH)", "what_changes": "the atom's end groups", "here": "F(CH₃)₂"}], "method": {"slab": "The slab was cut from the bulk crystal, with two sheets of tetrahedra. Its lowest layers are held at the bulk's places, and their cut bonds are capped with H. Its top was annealed with the learned potential PET-MAD-S 1.6, and r²SCAN+rVV10 then chose among several forms. For this record DFT relaxed all but the 40 held atoms of the slab's 122 (Si₃₃C₂H₂₂NO₆₃F), in a periodic cell of 12.86 by 12.86 Å at 99° (1.63 nm²) that is 27.5 Å high. The cell's sides and the held atoms' places were set beforehand, with our DFT code, another plane-wave PAW code.", "dft": "Plane-wave PAW DFT in VASP 6.6.1, with a cutoff of 500 eV, the Γ point alone, Gaussian smearing of 0.01 eV and a dipole correction. Each gas is one molecule in a box, at the same cutoff. The PAW datasets are VASP's C_GW_new, F_GW_new, H_GW, N_GW_new, O_GW_new and Si, whose projectors are applied in real space on slabs. Structures were converged on r²SCAN+rVV10's own forces, to 0.03 eV/Å unless a doubt says otherwise, by our optimiser, in which a learned potential only chooses the next point. Each energy is then a single point from a fresh start, with its total moment held at a whole number. Where a closed shell on a slab had orbitals that polarise easily, or a narrow gap, a start with opposed moments was tried too, and a triplet if that won, if the gap was narrow or, in r²SCAN+rVV10, if one atom had filled and empty levels close together. A molecule with a small gap was tried at other total moments. Other methods began from r²SCAN+rVV10's moments, and on a slab kept an open shell's total. The lowest state is given, and that search can miss a lower one. The values in HSE06-D3(BJ), rev-vdW-DF2 and RPBE are such single points on r²SCAN+rVV10's structures, and not those methods' own minima or saddles. RPBE has no dispersion term, so can put a state that dispersion binds, as it does a large adsorbed molecule, far too high. Short launches in RPBE start each run, seed its spins, and print the charges of r²SCAN+rVV10's orbitals, which they then hold still. Their energies and forces, of which VASP can warn, aren't used. HSE06's exact exchange is on VASP's coarser grid (PRECFOCK = Fast), which by an estimate puts about 1% of such cases off by 0.02 to 0.05 eV, or over 10% of a small value.", "search": "Paths were searched with the potential PET-MAD (PET-MAD-S 1.6, learned from r²SCAN without spin), with D3(BJ) added. From 1 choice of reacting atoms it relaxed 162 poses with the bonds half made, tried to climb from 12 of them to saddles, and drove the bonds from 16 other starts, and found 26 paths, repeats included. 4 of the lowest paths were then tried in DFT. The record gives one that runs downhill from the gas if there is one, and otherwise the lowest, preferring those without side reactions. Each saddle has a negative curvature in DFT, and was followed down on both sides. A lower path, or another reaction altogether, may exist. Any barrier between the gas and the path's start wasn't searched for in DFT. Beside those counts, a second search from 30 new starts, with another learned potential, offered DFT one further path. The lowest product was also sought by a second search, from new starts. Adsorbed forms were then sought again, by 268 relaxations on PET-MAD, this time also keeping those in which a proton passes to a base. DFT relaxed 2 of the new forms, which gave the adsorbed complex. That further search for adsorbed forms also began on N and O atoms within 5.8 Å of the reacting atom, as it did in only a few like steps.", "clusters": "A value “on a cluster” is the slab's in HSE06-D3(BJ), plus the named method's less HSE06-D3(BJ)'s on C2H12FNOSi2, which is cut from each structure around the reacting atoms, with H on its 3 cut bonds. A gas is its own cluster. Those runs are PySCF's, all-electron and scalar-relativistic (X2C), with density fitting and no counterpoise correction. The functionals are in x2c-TZVPPall with added diffuse functions, and the VV10 and rVV10 terms are evaluated on densities that were converged without them. CCSD(T) is on restricted Hartree–Fock orbitals in x2c-TZVPPall, with a frozen core, and without the empty natural orbitals that MP2 and HSE06 hardly fill. MP2 adds those orbitals and the step to x2c-QZVPPall with diffuse functions, without extrapolating. Whatever the cluster leaves out, such as most of a molecule's binding by dispersion, stays the hybrid's. In six steps of deposition, ωB97M-V's values on a cluster lay a mean 0.07 eV (6%) from its values on the whole slab in our DFT code, mostly binding more, and 0.19 eV (25%) for one adsorption.", "zero_point_terms": "They are harmonic, from the vibrations of 16 atoms at and around the reacting bonds, with all the others held. DFT's are from central differences of 0.03 Å, which soften the turning of an X–H, so that a free H₂'s or HF's reads up to about 200i cm⁻¹. "}, "known_errors": ["Where 17 saddles from the same search were set against experiments, mostly for small molecules on silicon and metals, r²SCAN+rVV10's energy from the gas was off by 0.38 eV on average (70% of their mean size), and too low in 16. Against seven measured activation energies of eliminations from silanes, halodisilanes and germanes in the gas, r²SCAN+rVV10 with zero-point terms was off by 0.18 eV on average (8%), and missed our mark on the changes between like reactions (0.28 eV off, or about 100% of their mean size). On those molecules ωB97M-V (7%) and CCSD(T) (5%) met our marks. The highest step of one atom's removal didn't predict the measured activation energies of eight whole etches of Si and SiO₂, and missed our mark. Three of those, all by halogens or their atoms, had a stage for which no path to a stable product was found, and the other five were off by 0.8 eV on average (about 80%). These checks, and any counts of repeated searches, are from calculations in our DFT code, another code. The quickest 26 of 28 steps that were searched afresh in both codes had the same sort of outcome, though in one a search found only a part of the path. Their r²SCAN+rVV10 barriers and other energies differed by a mean 0.018 eV (under 2%), and by at most 0.05 eV but for two reaction energies (0.13 and 0.28 eV), whose searches probably found different products. The other 2 weren't compared.", "In a random 44 steps with a whole barrier, a harder search from another seed moved that by a mean 0.04 eV (3%), and lowered no highest saddle by over 0.05 eV, but in two it found only a barrier 0.3 or 0.5 eV (5 or 48%) higher. Of eight with a partial or stray path, it lowered one by 1.05 eV (75% of those barriers' mean). Of 11 with no barrier, it gave a saddle in one. ", "Energies are electronic ones, extrapolated to no smearing, with no zero-point, thermal or entropy terms and no spin–orbit coupling. They hold for this slab and coverage, and the slab's size wasn't varied for this case.", "A lower adsorbed form may still lie nearby. "], "reacting_bonds": {"mechanism_searched": "The reacting Si atom gains OH, and the N atom from which it parts gains H.", "site_and_mechanism": "directly", "bonds_to_form": ["Si112–O123", "N111–H124"], "bonds_to_break": ["O123–H124", "Si112–N111"]}, "outcome": "Two saddles were found on the path.", "values": [{"quantity": "barrier", "definition": "The energy of saddle 1 less that of the adsorbed complex. It's the path's largest rise from a minimum to a later saddle. The path itself starts 0.38 eV above the latter, and no barrier between those two was calculated.", "eV": {"r²SCAN+rVV10": 1.36, "CCSD(T) on a cluster": null, "HSE06-D3(BJ)": 1.45, "rev-vdW-DF2": 1.29, "RPBE": 1.45, "ωB97M-V on a cluster": null}, "agreement": "The slab's 3 methods with dispersion span 0.16 eV, or 12% of r²SCAN+rVV10's value.", "zero_point_term_to_add_eV": {"r²SCAN+rVV10": -0.09}}, {"quantity": "saddle's energy from the gas", "definition": "The energy of saddle 1 less that of the reactants apart. It's negative where the saddle lies below the gas's level.", "eV": {"r²SCAN+rVV10": 0.58, "CCSD(T) on a cluster": 0.84, "HSE06-D3(BJ)": 0.69, "rev-vdW-DF2": 0.56, "RPBE": 1.04, "ωB97M-V on a cluster": 0.75}, "agreement": "The slab's 3 methods with dispersion agree on the sign, and span 0.13 eV, or 22% of r²SCAN+rVV10's value. RPBE, without dispersion, has the same sign as r²SCAN+rVV10.", "zero_point_term_to_add_eV": {"r²SCAN+rVV10": 0.01}}, {"quantity": "reverse barrier", "definition": "The energy of saddle 1 less that of the path's end. It's the largest such rise on the way back from the path's end.", "eV": {"r²SCAN+rVV10": 1.32, "CCSD(T) on a cluster": 1.46, "HSE06-D3(BJ)": 1.32, "rev-vdW-DF2": 1.24, "RPBE": 1.48, "ωB97M-V on a cluster": 1.39}, "agreement": "The slab's 3 methods with dispersion span 0.08 eV, or 6% of r²SCAN+rVV10's value.", "zero_point_term_to_add_eV": {"r²SCAN+rVV10": -0.09}}, {"quantity": "adsorption energy", "definition": "The energy of the adsorbed complex less that of the reactants apart. It's negative where the gas binds, before it reacts. Only places near the reacting sites were searched.", "eV": {"r²SCAN+rVV10": -0.78, "CCSD(T) on a cluster": null, "HSE06-D3(BJ)": -0.75, "rev-vdW-DF2": -0.73, "RPBE": -0.41, "ωB97M-V on a cluster": null}, "agreement": "The slab's 3 methods with dispersion agree on the sign, and span 0.05 eV, or 6% of r²SCAN+rVV10's value. RPBE, without dispersion, has the same sign as r²SCAN+rVV10.", "zero_point_term_to_add_eV": {"r²SCAN+rVV10": 0.1}}, {"quantity": "reaction energy", "definition": "The energy of the products apart less that of the reactants apart. It's negative where the step releases energy. The surface after was relaxed from this path's end, and may not be in its lowest form.", "eV": {"r²SCAN+rVV10": -0.09, "CCSD(T) on a cluster": 0.0, "HSE06-D3(BJ)": 0.03, "rev-vdW-DF2": -0.1, "RPBE": -0.43, "ωB97M-V on a cluster": 0.01}, "agreement": "The slab's 3 methods with dispersion lie on both sides of zero, and span 0.13 eV. RPBE, without dispersion, has the same sign as r²SCAN+rVV10.", "zero_point_term_to_add_eV": {"r²SCAN+rVV10": 0.05}}, {"quantity": "reaction energy before anything leaves", "definition": "The energy of the path's end less that of the reactants apart.", "eV": {"r²SCAN+rVV10": -0.73, "CCSD(T) on a cluster": -0.62, "HSE06-D3(BJ)": -0.63, "rev-vdW-DF2": -0.68, "RPBE": -0.44, "ωB97M-V on a cluster": -0.64}, "agreement": "The slab's 3 methods with dispersion agree on the sign, and span 0.10 eV, or 14% of r²SCAN+rVV10's value. RPBE, without dispersion, has the same sign as r²SCAN+rVV10.", "zero_point_term_to_add_eV": {"r²SCAN+rVV10": 0.1}}, {"quantity": "desorption energy of what leaves", "definition": "The energy of the products apart less that of the path's end. It includes the surface's relaxation afterwards, and no barrier to it was searched for.", "eV": {"r²SCAN+rVV10": 0.64, "CCSD(T) on a cluster": 0.63, "HSE06-D3(BJ)": 0.66, "rev-vdW-DF2": 0.58, "RPBE": 0.01, "ωB97M-V on a cluster": 0.65}, "agreement": "The slab's 3 methods with dispersion agree on the sign, and span 0.08 eV, or 13% of r²SCAN+rVV10's value.", "zero_point_term_to_add_eV": {"r²SCAN+rVV10": -0.05}}], "rate_constants": {"about": "log₁₀ of rates in s⁻¹ over one saddle at one site, by harmonic transition-state theory. Each takes its method's energies, and r²SCAN+rVV10's quantum vibrations of the atoms that the zero-point terms cover, with those under 50 cm⁻¹ raised to that. The spread is that of the methods with dispersion. It isn't the whole error, since tunnelling, other paths, anharmonic motion and the other atoms' entropy are left out. None is given where a barrier is too low for the theory, or from a molecule that the method binds by under 3kT. They haven't been checked against measurements, and aren't rates of growth or etching.", "tables": [{"of": "From the gas over saddle 1. It's for a free site and an ideal gas at 1 Torr, and holds while adsorbed molecules mostly desorb again. None is given where they would mostly fill the site.", "rates": [{"celsius": 250, "log10_per_second": {"r²SCAN+rVV10": -3.2, "CCSD(T) on a cluster": -5.6, "HSE06-D3(BJ)": -4.2, "rev-vdW-DF2": -3.0, "RPBE": -7.6, "ωB97M-V on a cluster": -4.8}, "spread_in_decades": 2.6}, {"celsius": 600, "log10_per_second": {"r²SCAN+rVV10": -0.9, "CCSD(T) on a cluster": -2.4, "HSE06-D3(BJ)": -1.5, "rev-vdW-DF2": -0.7, "RPBE": -3.5, "ωB97M-V on a cluster": -1.8}, "spread_in_decades": 1.7}]}, {"of": "From the adsorbed complex over saddle 1. The molecule can desorb instead, so this doesn't rank gases by how readily they react.", "rates": [{"celsius": 25, "log10_per_second": {"r²SCAN+rVV10": -9.0, "HSE06-D3(BJ)": -10.4, "rev-vdW-DF2": -7.9, "RPBE": -10.6}, "spread_in_decades": 2.5}, {"celsius": 250, "log10_per_second": {"r²SCAN+rVV10": 0.1, "HSE06-D3(BJ)": -0.7, "rev-vdW-DF2": 0.8, "RPBE": -0.7}, "spread_in_decades": 1.5}, {"celsius": 600, "log10_per_second": {"r²SCAN+rVV10": 5.0, "HSE06-D3(BJ)": 4.5, "rev-vdW-DF2": 5.4, "RPBE": 4.5}, "spread_in_decades": 0.9}]}, {"of": "Backwards from the path's end over saddle 1. The molecule can desorb instead, so this doesn't rank gases by how readily they react.", "rates": [{"celsius": 25, "log10_per_second": {"r²SCAN+rVV10": -8.6, "CCSD(T) on a cluster": -11.1, "HSE06-D3(BJ)": -8.7, "rev-vdW-DF2": -7.4, "RPBE": null, "ωB97M-V on a cluster": -9.9}, "spread_in_decades": 3.7}, {"celsius": 250, "log10_per_second": {"r²SCAN+rVV10": 0.2, "CCSD(T) on a cluster": -1.2, "HSE06-D3(BJ)": 0.2, "rev-vdW-DF2": 0.9, "RPBE": null, "ωB97M-V on a cluster": -0.5}, "spread_in_decades": 2.1}, {"celsius": 600, "log10_per_second": {"r²SCAN+rVV10": 4.9, "CCSD(T) on a cluster": 4.1, "HSE06-D3(BJ)": 4.9, "rev-vdW-DF2": 5.4, "RPBE": null, "ωB97M-V on a cluster": 4.5}, "spread_in_decades": 1.3}]}]}, "notes": ["A separate search over sites and conformers found no product of this equation alone that lies more than 0.05 eV below this path's.", "CCSD(T) on a cluster gave no energy for the adsorbed complex. That calculation wasn't run.", "ωB97M-V on a cluster gave no energy for the adsorbed complex. That calculation wasn't run."], "states": {"about": "All of these are r²SCAN+rVV10's, unless a key names another method. An atom's number is its place in the cell, and a bonded neighbour is any atom within about 1.3 times the sum of the covalent radii, which at a saddle can be a mere contact. Energies count from the surface before the step, with any arriving gas far away. An imaginary wavenumber is from DFT's curvature along a direction that the optimiser's model gave, so its size is roughly a lower limit. Stiff vibrations are the harmonic ones above 1300 cm⁻¹, of the atoms around the reacting bonds alone. A slab's gap and edges are those of the whole thin slab at its k-points, surface states and underside included, so they aren't the material's own. Where a molecule has no bound empty level, its LUMO is a state of its box. The dipole is the whole cell's, and is positive where its positive end is on top. Bader's charges are from VASP's smooth valence density, in basins that critic2 found, and in tests lay up to 0.23 e from those of our DFT code (about 6% of Si's, and 10% of H's). ", "in_order": [{"state": "the surface before the step", "is": "a minimum", "lengths_Å": {"Si112–N111": 1.71}, "bonded_neighbours_Å": {"N111": "H122 1.02, Si81 1.70, Si112 1.71", "Si112": "F121 1.65, N111 1.71, C113 1.84, C117 1.84"}, "bader_charges_e": {"N111": -2.03, "Si112": 2.97}, "gap_eV": {"r²SCAN+rVV10": 6.01, "HSE06-D3(BJ)": 6.88}, "band_edges_from_the_vacuum_eV": {"r²SCAN+rVV10": {"highest_filled": -7.14, "lowest_empty": -1.13}, "HSE06-D3(BJ)": {"highest_filled": -7.91, "lowest_empty": -1.03}}, "dipole_e_Å": 0.33, "angles_deg": {"Si112–N111–Si81": 124}}, {"state": "the arriving gas", "is": "a molecule of H₂O", "lengths_Å": {"O123–H124": 0.96}, "stiff_vibrations_per_cm": [1629, 3778, 3882], "bonded_neighbours_Å": {"O123": "H124 0.96, H125 0.96", "H124": "O123 0.96"}, "bader_charges_e": {"O123": -1.25, "H124": 0.62}, "homo_lumo_gap_eV": {"r²SCAN+rVV10": 7.19, "HSE06-D3(BJ)": 7.95}}, {"state": "the adsorbed complex", "is": "a minimum off the path, the lowest that was found with the gas whole, which may lie at another site", "energy_eV": -0.78, "lengths_Å": {"O123–H124": 0.96, "H125–O98": 1.75, "O123–H108": 1.77}, "bonded_neighbours_Å": {"O98": "H102 0.97, Si74 1.63", "H108": "O105 0.98", "O123": "H124 0.96, H125 0.99", "H124": "O123 0.96", "H125": "O123 0.99"}, "bader_charges_e": {"O98": -1.5, "H108": 0.71, "O123": -1.3, "H124": 0.66, "H125": 0.67, "sum over the atoms from the gas": 0.03}, "gap_eV": {"r²SCAN+rVV10": 5.89, "HSE06-D3(BJ)": 6.72}, "dipole_e_Å": 0.44}, {"state": "the path's start", "is": "a minimum", "energy_eV": -0.4, "lengths_Å": {"Si112–O123": 3.87, "N111–H124": 3.08, "O123–H124": 0.96, "Si112–N111": 1.72}}, {"state": "saddle 1", "is": "a saddle", "energy_eV": 0.58, "lengths_Å": {"Si112–O123": 1.93, "N111–H124": 1.25, "O123–H124": 1.27, "Si112–N111": 1.87}, "angles_deg": {"H124–O123–Si112": 74, "N111–Si112–O123": 75, "O123–H124–N111": 134, "Si112–N111–H124": 77}, "imaginary_wavenumber_per_cm": 1038, "bonded_neighbours_Å": {"N111": "H122 1.02, H124 1.25, Si81 1.74, Si112 1.87", "Si112": "F121 1.75, C113 1.85, C117 1.86, N111 1.87, O123 1.93", "O123": "H125 0.96, Si112 1.93", "H124": "N111 1.25"}, "bader_charges_e": {"N111": -1.89, "Si112": 2.96, "O123": -1.37, "H124": 0.57}, "gap_eV": {"r²SCAN+rVV10": 6.01, "HSE06-D3(BJ)": 6.95}, "dipole_e_Å": 0.03}, {"state": "intermediate 1", "is": "a minimum", "energy_eV": 0.08, "lengths_Å": {"Si112–O123": 1.72, "N111–H124": 1.02, "O123–H124": 2.09, "Si112–N111": 1.95}}, {"state": "saddle 2", "is": "a saddle", "energy_eV": 0.14, "lengths_Å": {"Si112–O123": 1.7, "N111–H124": 1.02, "O123–H124": 2.18, "Si112–N111": 2.06}, "angles_deg": {"H124–O123–Si112": 78, "N111–Si112–O123": 79, "O123–H124–N111": 90, "Si112–N111–H124": 101}, "bonded_neighbours_Å": {"N111": "H124 1.02, H122 1.02, Si81 1.77, Si112 2.06", "Si112": "O123 1.70, F121 1.77, C113 1.86, C117 1.88, N111 2.06", "O123": "H125 0.96, Si112 1.70", "H124": "N111 1.02"}, "bader_charges_e": {"N111": -1.69, "Si112": 2.99, "O123": -1.46, "H124": 0.48}, "gap_eV": {"r²SCAN+rVV10": 5.41, "HSE06-D3(BJ)": 6.28}, "dipole_e_Å": 0.02}, {"state": "the path's end", "is": "a minimum", "energy_eV": -0.73, "lengths_Å": {"Si112–O123": 1.63, "N111–H124": 1.01, "O123–H124": 2.32, "Si112–N111": 3.89}, "bonded_neighbours_Å": {"N111": "H124 1.01, H122 1.01, Si81 1.70", "Si112": "F121 1.63, O123 1.63, C113 1.84, C117 1.84", "O123": "H125 0.97, Si112 1.63", "H124": "N111 1.01"}, "bader_charges_e": {"N111": -1.69, "Si112": 3.01, "O123": -1.51, "H124": 0.47}, "gap_eV": {"r²SCAN+rVV10": 5.8, "HSE06-D3(BJ)": 6.73}, "dipole_e_Å": 0.24}, {"state": "the surface after the step", "is": "a minimum", "lengths_Å": {"N111–H124": 1.01}, "stiff_vibrations_per_cm": [1584, 3482, 3584], "bonded_neighbours_Å": {"N111": "H124 1.01, H122 1.02, Si81 1.71", "H124": "N111 1.01"}, "bader_charges_e": {"N111": -1.68, "H124": 0.46}, "gap_eV": {"r²SCAN+rVV10": 6.04, "HSE06-D3(BJ)": 6.97}, "band_edges_from_the_vacuum_eV": {"r²SCAN+rVV10": {"highest_filled": -7.45, "lowest_empty": -1.42}, "HSE06-D3(BJ)": {"highest_filled": -8.25, "lowest_empty": -1.29}}, "dipole_e_Å": 0.07}, {"state": "the leaving gas", "is": "a molecule of SiC₂H₇OF", "lengths_Å": {"Si112–O123": 1.64}, "bonded_neighbours_Å": {"Si112": "F121 1.61, O123 1.64, C113 1.84, C117 1.85", "O123": "H125 0.96, Si112 1.64"}, "bader_charges_e": {"Si112": 3.03, "O123": -1.45}, "homo_lumo_gap_eV": {"r²SCAN+rVV10": 7.14, "HSE06-D3(BJ)": 7.54}}]}, "structures": {"about": "Positions in Å of the reacting groups and the atoms that hold them, with the vacuum along +z. The minima and saddles are r²SCAN+rVV10's. The slab is periodic in its plane, so two bonded atoms may be printed a cell apart.", "the path's start": "Si81 5.09 12.28 12.78; N111 4.81 11.68 14.35; Si112 4.29 12.66 15.66; C113 4.59 11.81 17.26; H114 4.15 12.37 18.09; H115 4.16 10.81 17.27; H116 5.67 11.73 17.44; C117 4.90 14.39 15.51; H118 5.99 14.42 15.61; H119 4.64 14.83 14.54; H120 4.46 15.01 16.29; F121 2.65 12.80 15.50; H122 4.91 10.68 14.48; O123 8.12 13.12 15.36; H124 7.64 12.87 14.56; H125 8.96 13.47 15.04", "saddle 1": "Si81 5.10 12.32 12.75; N111 4.90 11.68 14.36; Si112 4.36 12.82 15.75; C113 3.89 11.97 17.33; H114 2.81 11.94 17.50; H115 4.27 10.95 17.35; H116 4.37 12.48 18.17; C117 4.59 14.65 15.55; H118 5.43 15.05 16.13; H119 4.75 14.91 14.50; H120 3.68 15.18 15.85; F121 2.73 12.87 15.10; H122 4.45 10.76 14.38; O123 6.23 12.45 16.09; H124 5.93 11.78 15.05; H125 6.84 13.16 15.88", "saddle 2": "Si81 5.10 12.33 12.74; N111 4.83 11.66 14.36; Si112 4.29 12.94 15.89; C113 3.82 11.72 17.21; H114 2.76 11.83 17.48; H115 3.97 10.68 16.90; H116 4.42 11.88 18.10; C117 3.91 14.74 16.28; H118 4.57 15.14 17.06; H119 4.05 15.37 15.39; H120 2.88 14.88 16.61; F121 2.78 12.88 14.97; H122 4.15 10.90 14.31; O123 5.99 13.06 15.92; H124 5.70 11.28 14.71; H125 6.31 13.86 16.35", "the path's end": "Si81 5.00 12.30 12.76; N111 4.64 11.47 14.20; Si112 4.40 14.73 16.29; C113 4.30 14.36 18.09; H114 3.38 14.76 18.53; H115 4.31 13.28 18.26; H116 5.15 14.79 18.63; C117 4.29 16.51 15.84; H118 5.07 17.09 16.34; H119 4.42 16.65 14.76; H120 3.31 16.93 16.12; F121 3.12 13.99 15.60; H122 4.92 10.49 14.25; O123 5.73 13.98 15.72; H124 4.84 11.93 15.08; H125 6.03 14.10 14.81"}, "run_times": ["relaxations with the learned potential PET-MAD and D3(BJ) (122 atoms): 138 s on 8 vCPUs (Intel Xeon).", "search for the step's paths with the learned potential PET-MAD and D3(BJ) (125 atoms): 4,996 s on 16 vCPUs (AMD EPYC).", "starts for a second search with the learned potential PET-MAD and D3(BJ) (125 atoms): 539 s on 8 vCPUs (AMD EPYC).", "searches for saddles and their ends with a learned potential, and not DFT (125 atoms): 85 s on one shared H100.", "single points on a second search's paths with the learned potential PET-MAD and D3(BJ) (125 atoms): 140 s on 4 vCPUs (AMD EPYC).", "search for the lowest product with the learned potential PET-MAD and D3(BJ) (125 atoms): 224 s on 16 vCPUs (Intel Xeon).", "first guesses at the step's saddles with the learned potential PET-MAD and D3(BJ) (125 atoms): 339 s on 16 vCPUs (AMD EPYC).", "relaxations with a learned potential, and not DFT (113 atoms): 15 s on one shared H100.", "checks of the proposed structures with the learned potential PET-MAD and D3(BJ) (125 atoms): 83 s on 8 vCPUs (AMD EPYC).", "search for adsorbed complexes with the learned potential PET-MAD and D3(BJ), 2 runs (125 atoms): 1,122 to 1,222 s each on 16 vCPUs (AMD EPYC).", "single points of a molecule or a capped cluster in HSE06-D3(BJ), ωB97M-V, r²SCAN+rVV10, in a triple-zeta basis, in PySCF, 7 runs (3 to 19 atoms): 12 to 149 s each on 8 vCPUs (AMD EPYC).", "CCSD(T) of a molecule or a capped cluster in a triple-zeta basis, with MP2 in a quadruple-zeta one, in PySCF, 4 runs (3 to 16 atoms): 6 to 192 s each on 8 vCPUs (AMD EPYC).", "CCSD(T) of a molecule or a capped cluster in a triple-zeta basis, with MP2 in a quadruple-zeta one, in PySCF, 3 runs (19 atoms): 265 to 376 s each on 16 vCPUs (AMD EPYC, Intel Xeon)."]}